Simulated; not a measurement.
{"series": "Sharp joins with Mo(110)", "what_changes": "the other conductor, and with it the match of the lattices", "about": "These values are gathered from the members' own records, and the series may have further members that aren't given here. A pair of members is compared in the methods that have both. The methods disagree on it if two put it in opposite orders, each by more than any stated margin, and it's otherwise too close to tell if one is within that margin. Signs are counted likewise. A percentage is null where the mean size is within the margin. Agreement between methods doesn't show that they're right.", "quantities": [{"quantity": "the specific resistance at 300 K, in fΩ m²"}, {"quantity": "the work of adhesion (the least, where several interfaces were parted), in J/m²", "methods_and_checks": ["Plane-wave DFT, at 0 K, with the other methods as single points. Works of adhesion missed our lab check, on 12 similar pairs, nearly all with Cu. Clean cells at 0 K differed from the measurements, most of which were made hot, by 99% of their size on average (10 too high)."], "members": [{"member": "Cu(111)", "note": "10:8 cells of Cu:Mo, with their closest rows 6° apart and strains of up to 0.9%.", "r²SCAN": 3.58, "PBEsol": 3.82, "RPBE": 2.85}, {"member": "Al(111)", "note": "13:13 cells of Mo:Al, with their closest rows 12° apart and strains of up to 1.7%.", "r²SCAN": 3.89, "PBEsol": 4.0, "RPBE": 3.32}, {"member": "Al-terminated Al2Ti(001)", "note": "14:4 cells of Mo:Al2Ti, with their closest rows 5° apart and strains of up to 2.4%.", "r²SCAN": 3.76, "PBEsol": 3.87, "RPBE": 3.26}, {"member": "Al-terminated CuAl2(110)", "note": "11:4 cells of Mo:CuAl2, with their closest rows 13° apart and strains of up to 2.6%. The given form has 9 atoms added to the upper CuAl2's perfect face. That takes diffusion, so a real interface needn't reach it. The upper CuAl2 is Al-terminated as cut and when bare, but here its first layer is 10 Al + 1 Cu.", "r²SCAN": 3.8, "PBEsol": 3.93, "RPBE": 3.19}, {"member": "Al2Mo-terminated Al5Mo(0001)", "note": "15:5 cells of Mo:Al5Mo, with their closest rows 0° apart and strains of up to 2.7%.", "r²SCAN": 4.36, "PBEsol": 4.52, "RPBE": 3.76}, {"member": "Al3-terminated Al2Ca(111)", "note": "12:3 cells of Mo:Al2Ca, with their closest rows 0° apart and strains of up to 2.6%.", "r²SCAN": 3.71, "PBEsol": 3.82, "RPBE": 3.18}, {"member": "Al3-terminated Al2La(111)", "note": "12:3 cells of Mo:Al2La, with their closest rows 0° apart and strains of up to 2.7%.", "r²SCAN": 3.69, "PBEsol": 3.8, "RPBE": 3.16}, {"member": "Al3Hf(112)", "note": "12:3 cells of Mo:Al3Hf, with their closest rows 0° apart and strains of up to 0.8%.", "r²SCAN": 4.13, "PBEsol": 4.3, "RPBE": 3.56}, {"member": "Al3Ir(11-20)", "note": "9:1 cells of Mo:Al3Ir, with their closest rows 0° apart and strains of up to 2.8%.", "r²SCAN": 4.13, "PBEsol": 4.25, "RPBE": 3.53}, {"member": "Al3Li(111)", "note": "12:3 cells of Mo:Al3Li, with their closest rows 0° apart and strains of up to 2.5%.", "r²SCAN": 3.64, "PBEsol": 3.75, "RPBE": 3.1}, {"member": "Al3Lu(111)", "note": "18:4 cells of Mo:Al3Lu, with their closest rows 0° apart and strains of up to 2.3%.", "r²SCAN": 3.71, "PBEsol": 3.88, "RPBE": 3.16}, {"member": "Al3Nb(112)", "note": "12:3 cells of Mo:Al3Nb, with their closest rows 0° apart and strains of up to 0.7%.", "r²SCAN": 4.16, "PBEsol": 4.33, "RPBE": 3.59}, {"member": "Al3Ta(112)", "note": "12:3 cells of Mo:Al3Ta, with their closest rows 0° apart and strains of up to 1.0%.", "r²SCAN": 4.3, "PBEsol": 4.46, "RPBE": 3.71}, {"member": "Al3Ti(112)", "note": "12:3 cells of Mo:Al3Ti, with their closest rows 0° apart and strains of up to 0.8%.", "r²SCAN": 4.19, "PBEsol": 4.36, "RPBE": 3.61}, {"member": "Al3V(112)", "note": "11:3 cells of Mo:Al3V, with their closest rows 18° apart and strains of up to 0.7%.", "r²SCAN": 3.68, "PBEsol": 3.97, "RPBE": 3.22}, {"member": "Al3Y(0001)", "note": "20:4 cells of Mo:Al3Y, with their closest rows 24° apart and strains of up to 2.4%.", "r²SCAN": 3.27, "PBEsol": 3.42, "RPBE": 2.8}, {"member": "Al3Zr(114)", "note": "16:2 cells of Mo:Al3Zr, with their closest rows 15° apart and strains of up to 1.9%.", "r²SCAN": 3.53, "PBEsol": 3.68, "RPBE": 3.0}, {"member": "Al4-terminated Al3Ni(011)", "note": "8:1 cells of Mo:Al3Ni, with their closest rows 12° apart and strains of up to 2.2%.", "r²SCAN": 3.73, "PBEsol": 3.86, "RPBE": 3.16}, {"member": "Al4Ca(100)", "note": "21:3 cells of Mo:Al4Ca, with their closest rows 9° apart and strains of up to 0.8%.", "r²SCAN": 3.06, "PBEsol": 3.29, "RPBE": 2.6}, {"member": "Al8Mo3(010)", "note": "26:2 cells of Mo:Al8Mo3, with their closest rows 16° apart and strains of up to 1.5%.", "r²SCAN": 3.81, "PBEsol": 4.0, "RPBE": 3.31}, {"member": "AlAu2-terminated AuAl(101)", "note": "13:3 cells of Mo:AuAl, with their closest rows 6° apart and strains of up to 1.7%. The upper AuAl is partly rebuilt. In each repeat 1 Al site, 1.9 Å beneath its perfect face, has no such atom within 0.8 Å. The nearest Al to it is 1.77 Å away, and 1.5 Å further out.", "r²SCAN": 3.11, "PBEsol": 3.31, "RPBE": 2.5}, {"member": "AlNi-terminated Ni5Al3(001)", "note": "14:4 cells of Mo:Ni5Al3, with their closest rows 0° apart and strains of up to 2.4%.", "r²SCAN": 4.23, "PBEsol": 4.38, "RPBE": 3.56}, {"member": "Au(111)", "note": "14:15 cells of Au:Mo, with their closest rows 0° apart and strains of up to 1.0%.", "r²SCAN": 3.14, "PBEsol": 3.44, "RPBE": 2.46}, {"member": "AuAl2(110)", "note": "4:1 cells of Mo:AuAl2, with their closest rows 0° apart and strains of up to 2.4%.", "r²SCAN": 3.6, "PBEsol": 3.71, "RPBE": 3.01}, {"member": "B2 OsSi(110)", "note": "11:6 cells of Mo:OsSi, with their closest rows 9° apart and strains of up to 1.4%.", "r²SCAN": 4.11, "PBEsol": 4.38, "RPBE": 3.52}, {"member": "B2 RuSi(110)", "note": "11:6 cells of Mo:RuSi, with their closest rows 9° apart and strains of up to 1.8%.", "r²SCAN": 3.88, "PBEsol": 4.17, "RPBE": 3.31}, {"member": "B20 RhSi(001)", "note": "6:2 cells of Mo:RhSi, with their closest rows 13° apart and strains of up to 2.5%.", "r²SCAN": 3.52, "PBEsol": 3.81, "RPBE": 2.95}, {"member": "C54 TiSi2(001)", "note": "11:4 cells of Mo:TiSi2, with their closest rows 12° apart and strains of up to 2.0%.", "r²SCAN": 4.1, "PBEsol": 4.32, "RPBE": 3.53}, {"member": "Ca-terminated CaSi(010)", "note": "15:6 cells of Mo:CaSi, with their closest rows 19° apart and strains of up to 0.5%. The given form has 8 atoms added to the upper CaSi's perfect face. That takes diffusion, so a real interface needn't reach it. The upper CaSi is Ca-terminated as cut and when bare, but here its first layer is 7 Si.", "r²SCAN": 1.93, "PBEsol": 2.08, "RPBE": 1.62}, {"member": "CaSi2(11-20)", "note": "10:1 cells of Mo:CaSi2, with their closest rows 1° apart and strains of up to 1.4%.", "r²SCAN": 2.77, "PBEsol": 2.95, "RPBE": 2.31}, {"member": "Co(0001)"}, {"member": "CoAl(110)"}, {"member": "CoSi(001)", "note": "8:3 cells of Mo:CoSi, with their closest rows 10° apart and strains of up to 2.2%.", "r²SCAN": 3.72, "PBEsol": 4.09, "RPBE": 3.22}, {"member": "Cu2Al3(11-20)", "note": "11:2 cells of Mo:Cu2Al3, with their closest rows 9° apart and strains of up to 2.3%.", "r²SCAN": 3.38, "PBEsol": 3.53, "RPBE": 2.87}, {"member": "Cu3Al(100)", "note": "10:3 cells of Mo:Cu3Al, with their closest rows 5° apart and strains of up to 1.1%.", "r²SCAN": 3.68, "PBEsol": 3.88, "RPBE": 2.99}, {"member": "CuAl(010)", "note": "19:2 cells of Mo:CuAl, with their closest rows 2° apart and strains of up to 0.6%.", "r²SCAN": 3.58, "PBEsol": 3.73, "RPBE": 2.98}, {"member": "Hf-terminated Hf2Si(110)", "note": "10:3 cells of Mo:Hf2Si, with their closest rows 0° apart and strains of up to 1.0%.", "r²SCAN": 4.34, "PBEsol": 4.54, "RPBE": 3.77}, {"member": "HfAl(001)", "note": "12:5 cells of Mo:HfAl, with their closest rows 0° apart and strains of up to 2.6%.", "r²SCAN": 3.86, "PBEsol": 4.05, "RPBE": 3.31}, {"member": "HfSi(010)", "note": "10:2 cells of Mo:HfSi, with their closest rows 4° apart and strains of up to 2.8%.", "r²SCAN": 3.64, "PBEsol": 3.86, "RPBE": 3.13}, {"member": "HfSi2(001)", "note": "12:3 cells of Mo:HfSi2, with their closest rows 17° apart and strains of up to 2.9%.", "r²SCAN": 3.63, "PBEsol": 3.89, "RPBE": 3.11}, {"member": "Ir(111)", "note": "14:15 cells of Mo:Ir, with their closest rows 11° apart and strains of up to 1.1%.", "r²SCAN": 5.22, "PBEsol": 5.44, "RPBE": 4.43}, {"member": "Ir2Si-terminated IrSi(101)", "note": "15:4 cells of Mo:IrSi, with their closest rows 0° apart and strains of up to 2.7%.", "r²SCAN": 4.08, "PBEsol": 4.38, "RPBE": 3.41}, {"member": "IrAl(110)", "note": "4:2 cells of Mo:IrAl, with their closest rows 0° apart and strains of up to 2.6%.", "r²SCAN": 4.88, "PBEsol": 5.03, "RPBE": 4.14}, {"member": "L12 Al3Zr(111)", "note": "12:3 cells of Mo:Al3Zr, with their closest rows 0° apart and strains of up to 2.9%.", "r²SCAN": 3.72, "PBEsol": 3.89, "RPBE": 3.17}, {"member": "LaSi2(100)", "note": "26:3 cells of Mo:LaSi2, with their closest rows 7° apart and strains of up to 1.4%.", "r²SCAN": 2.84, "PBEsol": 3.04, "RPBE": 2.41}, {"member": "LiAl(110)", "note": "4:1 cells of Mo:LiAl, with their closest rows 0° apart and strains of up to 0.3%.", "r²SCAN": 3.29, "PBEsol": 3.42, "RPBE": 2.83}, {"member": "Lu-terminated Al2Lu(111)", "note": "14:4 cells of Mo:Al2Lu, with their closest rows 0° apart and strains of up to 2.9%.", "r²SCAN": 2.95, "PBEsol": 3.14, "RPBE": 2.48}, {"member": "Lu-terminated LuSi(010)", "note": "9:4 cells of Mo:LuSi, with their closest rows 19° apart and strains of up to 1.5%. The given form has 2 atoms added to the upper LuSi's perfect face. That takes diffusion, so a real interface needn't reach it. So PBEsol finds the two about tied. The upper LuSi is Lu-terminated as cut and when bare, but here its first layer is 4 Si.", "r²SCAN": 2.65, "PBEsol": 2.77, "RPBE": 2.23}, {"member": "Mo-terminated Mo3Al(001)", "note": "14:4 cells of Mo:Mo3Al, with their closest rows 0° apart and strains of up to 2.3%. The first layers of the lower Mo and the upper Mo3Al interlock, with mean heights under 0.5 Å apart, so that interface has one mixed layer.", "r²SCAN": 4.58, "PBEsol": 4.86, "RPBE": 3.98}, {"member": "Mo-terminated Mo3Si(001)", "note": "20:6 cells of Mo:Mo3Si, with their closest rows 10° apart and strains of up to 2.0%. The first layers of the lower Mo and the upper Mo3Si interlock, with mean heights under 0.5 Å apart, so that interface has one mixed layer. The upper Mo3Si is partly rebuilt. In each repeat 2 Mo sites, up to 1.2 Å beneath its perfect face, have no such atom within 0.8 Å. The nearest Mo to the worst of them is 1.58 Å away, at about the same depth.", "r²SCAN": 4.83, "PBEsol": 5.1, "RPBE": 4.22}, {"member": "Mo-terminated Mo5Si3(110)", "note": "18:4 cells of Mo:Mo5Si3, with their closest rows 7° apart and strains of up to 1.8%.", "r²SCAN": 4.46, "PBEsol": 4.74, "RPBE": 3.87}, {"member": "Mo2N(001)", "note": "3:8 cells of Mo2N:Mo, with their closest rows of metal atoms 8° apart and strains of up to 2.4%.", "r²SCAN": 3.71, "PBEsol": 3.91, "RPBE": 3.05}, {"member": "MoSi2(110)", "note": "10:4 cells of Mo:MoSi2, with their closest rows 4° apart and strains of up to 0.7%.", "r²SCAN": 4.27, "PBEsol": 4.57, "RPBE": 3.72}, {"member": "N-terminated TiN(111)", "note": "9:10 cells of TiN:Mo, with their closest rows of metal atoms 0° apart and strains of up to 0.7%.", "r²SCAN": 4.62, "PBEsol": 5.59, "RPBE": 3.86}, {"member": "N-terminated rock-salt TaN(111)", "note": "5:6 cells of TaN:Mo, with their closest rows of metal atoms 19° apart and strains of up to 0.7%. At the TaN's face with the upper Mo, the outer N atoms have slipped sideways, to lie nearly over the next N plane's, as in WC-type TaN. Its work is counted to the lower of two forms of the bare TaN, rebuilt or as cut, and so needn't be that of a quick cleavage. No cut within the TaN was tried, and one may be weaker.", "r²SCAN": 2.54, "PBEsol": 3.12, "RPBE": 1.86}, {"member": "Nb(110)", "note": "4:4 cells of Nb:Mo, with their closest rows 0° apart and strains of up to 2.4%.", "r²SCAN": 5.58, "PBEsol": 5.79, "RPBE": 4.89}, {"member": "Nb-terminated Nb3Al(001)", "note": "12:3 cells of Mo:Nb3Al, with their closest rows 0° apart and strains of up to 2.6%. The first layers of the lower Mo and the upper Nb3Al interlock, with mean heights under 0.5 Å apart, so that interface has one mixed layer.", "r²SCAN": 4.86, "PBEsol": 5.15, "RPBE": 4.28}, {"member": "NbSi2(0001)", "note": "11:4 cells of Mo:NbSi2, with their closest rows 11° apart and strains of up to 2.4%.", "r²SCAN": 4.25, "PBEsol": 4.49, "RPBE": 3.68}, {"member": "Ni2Al3(11-20)", "note": "9:2 cells of Mo:Ni2Al3, with their closest rows 12° apart and strains of up to 1.9%.", "r²SCAN": 3.69, "PBEsol": 3.87, "RPBE": 3.12}, {"member": "Ni2Si(010)", "note": "9:2 cells of Mo:Ni2Si, with their closest rows 6° apart and strains of up to 2.4%.", "r²SCAN": 4.12, "PBEsol": 4.36, "RPBE": 3.42}, {"member": "Ni3Si(111)", "note": "12:4 cells of Mo:Ni3Si, with their closest rows 7° apart and strains of up to 2.5%.", "r²SCAN": 4.31, "PBEsol": 4.6, "RPBE": 3.62}, {"member": "NiAl(110)", "note": "6:4 cells of Mo:NiAl, with their closest rows 16° apart and strains of up to 2.5%.", "r²SCAN": 3.7, "PBEsol": 3.88, "RPBE": 3.1}, {"member": "NiSi(010)", "note": "12:3 cells of Mo:NiSi, with their closest rows 22° apart and strains of up to 1.0%.", "r²SCAN": 3.95, "PBEsol": 4.19, "RPBE": 3.33}, {"member": "Os(0001)", "note": "15:14 cells of Os:Mo, with their closest rows 11° apart and strains of up to 0.7%.", "r²SCAN": 5.21, "PBEsol": 5.46, "RPBE": 4.48}, {"member": "Os2Al3(110)", "note": "13:3 cells of Mo:Os2Al3, with their closest rows 2° apart and strains of up to 1.9%.", "r²SCAN": 4.44, "PBEsol": 4.6, "RPBE": 3.79}, {"member": "OsAl(110)", "note": "4:2 cells of Mo:OsAl, with their closest rows 0° apart and strains of up to 2.6%.", "r²SCAN": 5.86, "PBEsol": 5.95, "RPBE": 5.03}, {"member": "Pd(111)"}, {"member": "Pd2Al3(11-20)", "note": "11:2 cells of Mo:Pd2Al3, with their closest rows 8° apart and strains of up to 0.6%.", "r²SCAN": 3.26, "PBEsol": 3.44, "RPBE": 2.73}, {"member": "Pd3Si-terminated Pd2Si(0001)", "note": "21:4 cells of Mo:Pd2Si, with their closest rows 14° apart and strains of up to 1.6%.", "r²SCAN": 3.49, "PBEsol": 3.78, "RPBE": 2.84}, {"member": "PdAl(001)", "note": "20:6 cells of Mo:PdAl, with their closest rows 5° apart and strains of up to 0.9%.", "r²SCAN": 2.9, "PBEsol": 3.13, "RPBE": 2.37}, {"member": "PdSi(010)", "note": "15:3 cells of Mo:PdSi, with their closest rows 2° apart and strains of up to 2.6%.", "r²SCAN": 3.52, "PBEsol": 3.72, "RPBE": 2.92}, {"member": "Pt2Al3(11-20)", "note": "11:2 cells of Mo:Pt2Al3, with their closest rows 9° apart and strains of up to 0.6%.", "r²SCAN": 3.19, "PBEsol": 3.39, "RPBE": 2.67}, {"member": "Pt2Si(112)", "note": "6:2 cells of Mo:Pt2Si, with their closest rows 16° apart and strains of up to 2.9%.", "r²SCAN": 3.64, "PBEsol": 3.91, "RPBE": 2.99}, {"member": "PtAl(001)", "note": "20:6 cells of Mo:PtAl, with their closest rows 6° apart and strains of up to 1.0%.", "r²SCAN": 3.0, "PBEsol": 3.23, "RPBE": 2.47}, {"member": "PtAl2(110)", "note": "14:4 cells of Mo:PtAl2, with their closest rows 14° apart and strains of up to 2.5%.", "r²SCAN": 3.33, "PBEsol": 3.58, "RPBE": 2.77}, {"member": "PtSi(010)", "note": "14:3 cells of Mo:PtSi, with their closest rows 6° apart and strains of up to 2.1%.", "r²SCAN": 3.54, "PBEsol": 3.76, "RPBE": 2.94}, {"member": "Re(0001)", "note": "15:14 cells of Re:Mo, with their closest rows 11° apart and strains of up to 0.7%.", "r²SCAN": 4.84, "PBEsol": 5.13, "RPBE": 4.19}, {"member": "Re2Al(103)", "note": "6:2 cells of Mo:Re2Al, with their closest rows 0° apart and strains of up to 2.8%.", "r²SCAN": 5.94, "PBEsol": 6.09, "RPBE": 5.14}, {"member": "Rh(111)", "note": "5:6 cells of Mo:Rh, with their closest rows 19° apart and strains of up to 2.2%.", "r²SCAN": 4.82, "PBEsol": 5.08, "RPBE": 4.05}, {"member": "Rh2Si(010)", "note": "6:1 cells of Mo:Rh2Si, with their closest rows 5° apart and strains of up to 2.4%.", "r²SCAN": 4.7, "PBEsol": 5.01, "RPBE": 3.96}, {"member": "Rh2Si-terminated RhSi(101)", "note": "8:2 cells of Mo:RhSi, with their closest rows 4° apart and strains of up to 2.7%.", "r²SCAN": 3.88, "PBEsol": 4.18, "RPBE": 3.24}, {"member": "RhAl(110)", "note": "4:2 cells of Mo:RhAl, with their closest rows 0° apart and strains of up to 2.9%.", "r²SCAN": 4.52, "PBEsol": 4.68, "RPBE": 3.81}, {"member": "Ru(0001)", "note": "15:14 cells of Ru:Mo, with their closest rows 11° apart and strains of up to 1.4%.", "r²SCAN": 5.0, "PBEsol": 5.27, "RPBE": 4.26}, {"member": "Ru2Al3(110)", "note": "13:3 cells of Mo:Ru2Al3, with their closest rows 1° apart and strains of up to 2.3%.", "r²SCAN": 4.16, "PBEsol": 4.35, "RPBE": 3.53}, {"member": "Ru2Si(010)", "note": "11:2 cells of Mo:Ru2Si, with their closest rows 6° apart and strains of up to 0.4%.", "r²SCAN": 4.5, "PBEsol": 4.81, "RPBE": 3.85}, {"member": "RuAl(110)", "note": "4:2 cells of Mo:RuAl, with their closest rows 0° apart and strains of up to 2.8%.", "r²SCAN": 5.54, "PBEsol": 5.69, "RPBE": 4.74}, {"member": "Sc-terminated Al2Sc(111)", "note": "14:4 cells of Mo:Al2Sc, with their closest rows 0° apart and strains of up to 1.9%. The given form has 12 atoms added to the upper Al2Sc's perfect face. That takes diffusion, so a real interface needn't reach it. The upper Al2Sc is Sc-terminated as cut and when bare, but here its first layer is 9 Al + 3 Sc.", "r²SCAN": 3.18, "PBEsol": 3.41, "RPBE": 2.77}, {"member": "Sc-terminated ScSi(010)", "note": "12:6 cells of Mo:ScSi, with their closest rows 0° apart and strains of up to 1.7%.", "r²SCAN": 2.56, "PBEsol": 2.84, "RPBE": 2.15}, {"member": "ScAl(110)", "note": "9:4 cells of Mo:ScAl, with their closest rows 19° apart and strains of up to 0.4%.", "r²SCAN": 3.53, "PBEsol": 3.72, "RPBE": 3.03}, {"member": "Si-terminated CoSi2(111)", "note": "15:8 cells of Mo:CoSi2, with their closest rows 5° apart and strains of up to 2.4%.", "r²SCAN": 3.63, "PBEsol": 3.83, "RPBE": 3.07}, {"member": "Si-terminated NiSi2(111)", "note": "15:8 cells of Mo:NiSi2, with their closest rows 5° apart and strains of up to 1.7%.", "r²SCAN": 3.22, "PBEsol": 3.44, "RPBE": 2.7}, {"member": "Ta(110)", "note": "4:4 cells of Ta:Mo, with their closest rows 0° apart and strains of up to 2.4%.", "r²SCAN": 6.04, "PBEsol": 6.17, "RPBE": 5.28}, {"member": "Ta-terminated Ta2Si(110)", "note": "10:3 cells of Mo:Ta2Si, with their closest rows 1° apart and strains of up to 2.0%.", "r²SCAN": 4.08, "PBEsol": 4.33, "RPBE": 3.52}, {"member": "Ta-terminated rock-salt TaN(111)", "note": "5:6 cells of TaN:Mo, with their closest rows of metal atoms 19° apart and strains of up to 0.7%. These values are for the TaN's ideal Ta face. The lowest form that we found with N moved out from beneath such a face (2 N, where each plane has 5 sites) is 0.52 J/m² lower in r²SCAN (10% of that interface's work). Parting that form where it has such N takes 4.00 J/m² in r²SCAN, counted to bare TaN that keeps the moved N, and not to the ideal bare face, which mostly lies higher.", "r²SCAN": 5.21, "PBEsol": 5.38, "RPBE": 4.55}, {"member": "TaC(001)", "note": "5:7 cells of TaC:Mo, with their closest rows of metal atoms 9° apart and strains of up to 0.6%.", "r²SCAN": 3.21, "PBEsol": 3.52, "RPBE": 2.69}, {"member": "TaSi2(0001)", "note": "11:4 cells of Mo:TaSi2, with their closest rows 11° apart and strains of up to 2.2%.", "r²SCAN": 4.41, "PBEsol": 4.65, "RPBE": 3.82}, {"member": "Ti(0001)", "note": "14:15 cells of Ti:Mo, with their closest rows 0° apart and strains of up to 0.7%.", "r²SCAN": 4.85, "PBEsol": 5.24, "RPBE": 4.3}, {"member": "Ti-terminated C49 TiSi2(010)", "note": "9:5 cells of Mo:TiSi2, with their closest rows 0° apart and strains of up to 1.5%.", "r²SCAN": 3.9, "PBEsol": 4.22, "RPBE": 3.4}, {"member": "Ti-terminated Ti5Si3(10-10)", "note": "11:2 cells of Mo:Ti5Si3, with their closest rows 8° apart and strains of up to 1.1%.", "r²SCAN": 4.1, "PBEsol": 4.48, "RPBE": 3.62}, {"member": "Ti-terminated TiN(111)", "note": "9:10 cells of TiN:Mo, with their closest rows of metal atoms 0° apart and strains of up to 0.7%.", "r²SCAN": 5.09, "PBEsol": 5.27, "RPBE": 4.46}, {"member": "TiC(001)", "note": "5:7 cells of TiC:Mo, with their closest rows of metal atoms 9° apart and strains of up to 1.5%.", "r²SCAN": 3.43, "PBEsol": 3.77, "RPBE": 2.92}, {"member": "TiN(001)", "note": "5:7 cells of TiN:Mo, with their closest rows of metal atoms 9° apart and strains of up to 2.6%.", "r²SCAN": 2.66, "PBEsol": 2.91, "RPBE": 2.07}, {"member": "TiSi(010)", "note": "14:3 cells of Mo:TiSi, with their closest rows 1° apart and strains of up to 1.6%.", "r²SCAN": 3.73, "PBEsol": 4.03, "RPBE": 3.22}, {"member": "V(110)", "note": "4:4 cells of V:Mo, with their closest rows 0° apart and strains of up to 2.8%.", "r²SCAN": 5.81, "PBEsol": 6.26, "RPBE": 5.29}, {"member": "VSi2(0001)", "note": "10:4 cells of Mo:VSi2, with their closest rows 4° apart and strains of up to 0.8%.", "r²SCAN": 4.26, "PBEsol": 4.69, "RPBE": 3.8}, {"member": "W(110)", "note": "4:4 cells of Mo:W, with their closest rows 0° apart and strains of up to 0.3%.", "r²SCAN": 6.59, "PBEsol": 6.74, "RPBE": 5.77}, {"member": "W-terminated W5Si3(110)", "note": "18:4 cells of Mo:W5Si3, with their closest rows 7° apart and strains of up to 2.3%. The given form has 16 atoms added to the upper W5Si3's perfect face. That takes diffusion, so a real interface needn't reach it. The upper W5Si3 is W-terminated as cut and when bare, but here its first layer is 6 Si + 12 W.", "r²SCAN": 4.9, "PBEsol": 5.15, "RPBE": 4.29}, {"member": "W-terminated WC(0001)", "note": "14:15 cells of WC:Mo, with their closest rows of metal atoms 0° apart and strains of up to 1.1%.", "r²SCAN": 5.48, "PBEsol": 5.71, "RPBE": 4.8}, {"member": "W2N(001)", "note": "3:8 cells of W2N:Mo, with their closest rows of metal atoms 8° apart and strains of up to 2.0%. The nitride's face has taken one more formula unit and rebuilt, with some or all of its N beneath its outer metal plane. Both count as its first layer, so the two facing metal planes are 0.2 to 0.4 Å closer than the spacing that is given.", "r²SCAN": 4.49, "PBEsol": 4.47, "RPBE": 3.79}, {"member": "WSi2(110)", "note": "10:4 cells of Mo:WSi2, with their closest rows 5° apart and strains of up to 0.7%.", "r²SCAN": 4.48, "PBEsol": 4.75, "RPBE": 3.92}, {"member": "Y-terminated Al2Y(111)", "note": "23:6 cells of Mo:Al2Y, with their closest rows 9° apart and strains of up to 1.5%.", "r²SCAN": 2.74, "PBEsol": 2.99, "RPBE": 2.36}, {"member": "Y-terminated YSi(010)", "note": "14:6 cells of Mo:YSi, with their closest rows 6° apart and strains of up to 1.2%. The given form has 2 atoms added to the upper YSi's perfect face. That takes diffusion, so a real interface needn't reach it. The upper YSi is Y-terminated as cut and when bare, but here its first layer is 4 Si.", "r²SCAN": 2.44, "PBEsol": 2.54, "RPBE": 2.03}, {"member": "Zr-terminated Zr2Si(110)", "note": "10:3 cells of Mo:Zr2Si, with their closest rows 0° apart and strains of up to 1.5%.", "r²SCAN": 4.12, "PBEsol": 4.36, "RPBE": 3.59}, {"member": "Zr-terminated Zr4Al3(10-10)", "note": "12:3 cells of Mo:Zr4Al3, with their closest rows 0° apart and strains of up to 2.9%.", "r²SCAN": 3.81, "PBEsol": 3.98, "RPBE": 3.31}, {"member": "Zr-terminated ZrSi(010)", "note": "12:6 cells of Mo:ZrSi, with their closest rows 0° apart and strains of up to 1.7%.", "r²SCAN": 3.28, "PBEsol": 3.55, "RPBE": 2.83}, {"member": "Zr3Al(111)", "note": "18:4 cells of Mo:Zr3Al, with their closest rows 0° apart and strains of up to 2.3%.", "r²SCAN": 4.21, "PBEsol": 4.47, "RPBE": 3.7}, {"member": "ZrAl(001)", "note": "14:5 cells of Mo:ZrAl, with their closest rows 7° apart and strains of up to 2.1%.", "r²SCAN": 3.79, "PBEsol": 3.98, "RPBE": 3.29}, {"member": "ZrN(001)", "note": "4:6 cells of ZrN:Mo, with their closest rows of metal atoms 11° apart and strains of up to 1.5%.", "r²SCAN": 2.43, "PBEsol": 2.53, "RPBE": 1.83}, {"member": "ZrSi2(001)", "note": "12:3 cells of Mo:ZrSi2, with their closest rows 17° apart and strains of up to 1.9%.", "r²SCAN": 3.53, "PBEsol": 3.79, "RPBE": 3.02}]}]}